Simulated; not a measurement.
{"defect": "interstitial Ge", "place": "2.3 Å into the amorphous SiO₂ from interface 4, the lower (001) face of Si₀.₇₅Ge₀.₂₅ under SiO₂", "stack": "HfO₂/SiO₂ on Si₀.₇₅Ge₀.₂₅(001)", "series": ["interstitial Ge in a stack of HfO₂/SiO₂ on Si₀.₇₅Ge₀.₂₅(001), by its depth at interface 4, the lower (001) face of Si₀.₇₅Ge₀.₂₅ under SiO₂"], "model": "The clean cell has 289 atoms and is 10.9 × 10.9 Å in the plane. It repeats 16 Å of Si₀.₇₅Ge₀.₂₅, 6 Å of amorphous SiO₂, 10 Å of amorphous HfO₂ and 6 Å of amorphous SiO₂, with no vacuum. The cell is a periodic stack of 16 Å of Si₀.₇₅Ge₀.₂₅(001), at Si's r²SCAN lattice in the plane, and 10 Å of amorphous HfO₂, of about 9.5 g/cm³, with 6 Å of amorphous SiO₂ between them on each side. The alloy is ordered, and its outermost plane on each face is all Si. The channel's two faces have 24 Si–O and 4 Si–H bonds, and 2 Si–Si between their own atoms. The film has just enough oxygen to close every shell. The learned potentials NEP89 and PET-MAD melted the film and cooled it over about 160 ps, with restraints that kept the faces' chosen bonds, the layers and a small dipole, and kept it from crystallising. It was chosen from several such quenches for a clean gap and a weak field in the channel, in r²SCAN, as HfO₂/SiO₂ on Si(001), whose elements were then changed. r²SCAN made and undid 12 defects in it, to let it settle, and relaxed its atoms and its period. A real interface has many local structures, and this is only one model.", "method": "Plane-wave PAW DFT in our DFT code, with waves that fade out about a cutoff of 510 eV and end at 561, the one k-point (¼, ¼, ¼) and 0.01 eV of Gaussian smearing. The meta-GGA r²SCAN and the screened hybrid HSE06 each relaxed all the atoms, at a fixed lattice. The learned potential PET-MAD, which knows no charge, relaxed 82 starts near this site and proposed 32 forms. Rough neutral single points, and then the relaxed states' orbitals, suggested which charges could be stable with the Fermi level between about -1.6 and 2.5 eV on HSE06's scale below. No charge past ±4 was tried, nor past ±2 in a cell that differs from the clean one only by an O atom or an added H. r²SCAN relaxed the likeliest forms, and some that were built by rule, with the charge +2, +1 or 0. In each charge that it held, it also relaxed any new form among the lowest two that another learned potential found from those forms and 32 or more distortions. That search had two rounds, whose starts and forms are counted together, repeats included. The second had more and other distortions, and handed up to twice as many forms to r²SCAN. HSE06 relaxed the lowest of them and further starts, with the charge +2, +1 or 0. Each charge's lowest state was then solved again, in every functional, with a free spin and a search for lower electronic states. A charge counts only if it stays at the defect. Its periodic images are removed by this study's own solution of Komsa and Pasquarello's model, with a Gaussian charge and a fitted dipole between layers of calculated permittivity, lined up at the far atoms. As a check, HSE06 relaxed each state again in a cell of twice the area, without that search. A layer's band edges are calculated apart, in the same functional on a k-mesh, and lined up by the potential at its inner atoms. They are the bulk material's, and lack a thin layer's confinement, though a monolayer's are those of the lone sheet. A crystal's have r²SCAN's shift from spin–orbit coupling, which nothing else has, and a glass's lie in the tails of its bands. No energy has vibrations or temperature.", "known_errors": "Against 10 measured levels of dangling bonds at Si and SiC under SiO₂, HSE06 was 0.58 eV off on average (28% of the gap). That failed our check, as it did no better between like cases than predicting no change. On Si its +1/0 levels were on average 0.31 eV too low (28%), and its 0/−1 levels 0.13 eV too high (12%). On SiC those of a C adatom over a second-layer C, which may not be the measured centre, were 2.01 eV too high (62%). Against 46 measured levels of main-group defects in bulk crystals, placed in the middle of such stacks' channels, HSE06 gave a value for 43, and was 0.13 eV off on average (7% of the gap). That missed our marks, but beat predicting no change between like cases. Against 24 measured levels of transition metals placed likewise, HSE06 was 0.18 eV off on average (13% of the gap). That passed our check. Against 9 measured levels in insulators, which are less surely assigned, HSE06 gave a value for 7, and was 0.54 eV off on average (8% of the insulator's calculated gap), mostly too low. That missed our marks, but beat predicting no change between like cases. Against 36 measured valence offsets at insulators, HSE06 was 0.73 eV off on average (36% of their size), mostly too low. That missed our marks, but beat predicting no change between like cases. HSE06's isotropic hyperfine couplings were a median of 22% from 9 measured ones. That missed our marks, but beat predicting no change between like cases. This stack's HSE06 barrier for holes from amorphous HfO₂ into amorphous SiO₂, as a mean over its interfaces, is 0.54 eV (53%) under the median of 2 laboratories' measurements. A 4×4 k-mesh moved r²SCAN's formation energies of seven defects by up to 0.03 eV (about 1%) in a stack on Si that is 12 Å wide, and a Si vacancy's by 0.18 eV (about 5%) in one of 11 Å. The search for forms had one round unless the method says two, and it can miss a lower one, above all in a glass. After one round, a harder search put some charge over 0.1 eV lower in r²SCAN in 18 of 70 random defects, by 0.55 eV on average (19% of those formation energies) and up to 1.3. After two, a third round did so in 8 of 50 others, by 0.47 eV on average (23% of those formation energies) and up to 1.0. A state with fewer than two unpaired electrons had our DFT code's light search for lower electronic states, and its standard one lowered none of 180 such states. In 139 defects, VASP's r²SCAN levels on the same structures differed by 0.02 eV on average (0.8% of the first layer's HSE06 gap).", "notes": ["In HSE06's charge 0 one of the stack's own H atoms has left its bond (Si4–H114), which makes another defect. Its energy and levels include that reaction.", "In HSE06's charge 0 the added atom has pushed one of the stack's own over 2 Å away. The place given is the added atom's, and the trap may lie several Å from it.", "The defect may have further levels in its own layer's wider gap, since a charge whose orbital lies in the bands of Si₀.₇₅Ge₀.₂₅ can't be kept on it here.", "At a level outside the gap of Si₀.₇₅Ge₀.₂₅, one of the two charges would in time give its carrier to those bands. It stays at the defect here, since this thin cell's gap is wider or its own atoms hold it."], "conventions": "Edges, levels and orbitals count from each functional's own valence edge of Si₀.₇₅Ge₀.₂₅, where that layer comes nearest to the defect. A formation energy has the Fermi level there, and exchanges atoms with Ge. A solid element has its r²SCAN structure, a dense k-mesh, and no spin unless it's Cr, Mn, Fe, Co or Ni. Atoms keep their numbers in the clean stack. The near atoms' places count from the defect's centre, with z across the layers. Each is at its periodic image nearest that, so a bond may cross the cell's edge. An IAO charge is an atom's charge in our DFT code's intrinsic atomic orbitals. A distortion includes any shift of whole layers against each other, which so small a cell can exaggerate.", "band_edges_eV": {"HSE06": {"Si₀.₇₅Ge₀.₂₅": {"valence": 0.0, "conduction": 0.91}, "amorphous HfO₂": {"valence": -3.51, "conduction": 2.05}, "amorphous SiO₂": {"valence": -4.11, "conduction": 3.37}}, "HISS": {"Si₀.₇₅Ge₀.₂₅": {"valence": 0.0, "conduction": 1.17}, "amorphous HfO₂": {"valence": -3.94, "conduction": 2.42}, "amorphous SiO₂": {"valence": -4.65, "conduction": 3.89}}, "TASK": {"Si₀.₇₅Ge₀.₂₅": {"valence": 0.0, "conduction": 0.84}, "amorphous HfO₂": {"valence": -3.25, "conduction": 2.07}, "amorphous SiO₂": {"valence": -3.88, "conduction": 4.61}}, "r²SCAN": {"Si₀.₇₅Ge₀.₂₅": {"valence": 0.0, "conduction": 0.57}, "amorphous HfO₂": {"valence": -2.99, "conduction": 1.45}, "amorphous SiO₂": {"valence": -3.5, "conduction": 2.87}}, "G₀W₀ from HSE06, in the bulk crystal, on HSE06's scale, with no like correction to the defect's levels": {"known_error": "G₀W₀'s edges aren't shown to be better than the hybrids'. It has no vertex terms or vibrations, its gap of Si is 1.41 eV, or 26% over the 1.12 measured at room temperature, and a start from r²SCAN made seven crystals' gaps 6 to 15% narrower.", "Si₀.₇₅Ge₀.₂₅": {"valence": -0.55, "conduction": 0.63}}}, "lowest held charges as the Fermi level rises through the gap of Si₀.₇₅Ge₀.₂₅": {"HSE06": ["0"], "HISS": ["0"], "TASK": ["0"], "r²SCAN": ["0"]}, "charge_transition_levels": [{"charges": "+2/+1", "eV": {"HSE06": -0.09, "HISS": -0.03, "TASK": -0.53, "r²SCAN": -0.35}, "against Si₀.₇₅Ge₀.₂₅": {"under the valence edge": ["HSE06", "HISS", "TASK", "r²SCAN"]}, "in_HSE06": {"both_charges_can_be_the_lowest": false, "mass_weighted_distortion_angstrom_root_u": 9.5, "note": "The two charges differ in their bonds, so the distortion and any relaxation energy include that rebonding, which may have a barrier.", "from the edges of Si₀.₇₅Ge₀.₂₅, eV": {"over_valence": -0.09, "under_conduction": 1.0}, "from the edges of amorphous HfO₂, eV": {"over_valence": 3.42, "under_conduction": 2.14}, "from the edges of amorphous SiO₂, eV": {"over_valence": 4.02, "under_conduction": 3.45}, "at the fixed atoms of charge +2": {"vertical_level_eV": 0.99, "relaxation_energy_eV": 1.08}, "eV in a cell of twice the area": -0.15}}, {"charges": "+2/0", "eV": {"HSE06": -0.43, "HISS": -0.34, "TASK": -0.97, "r²SCAN": -0.7}, "against Si₀.₇₅Ge₀.₂₅": {"under the valence edge": ["HSE06", "HISS", "TASK", "r²SCAN"]}, "in_HSE06": {"both_charges_can_be_the_lowest": true, "mass_weighted_distortion_angstrom_root_u": 21.4, "note": "The two charges differ in their bonds, so the distortion and any relaxation energy include that rebonding, which may have a barrier.", "from the edges of Si₀.₇₅Ge₀.₂₅, eV": {"over_valence": -0.43, "under_conduction": 1.35}, "from the edges of amorphous HfO₂, eV": {"over_valence": 3.07, "under_conduction": 2.48}, "from the edges of amorphous SiO₂, eV": {"over_valence": 3.68, "under_conduction": 3.8}, "eV in a cell of twice the area": -0.47}}, {"charges": "+1/0", "eV": {"HSE06": -0.78, "HISS": -0.65, "TASK": -1.42, "r²SCAN": -1.04}, "against Si₀.₇₅Ge₀.₂₅": {"under the valence edge": ["HSE06", "HISS", "TASK", "r²SCAN"]}, "in_HSE06": {"both_charges_can_be_the_lowest": false, "mass_weighted_distortion_angstrom_root_u": 14.1, "note": "The two charges differ in their bonds, so the distortion and any relaxation energy include that rebonding, which may have a barrier.", "from the edges of Si₀.₇₅Ge₀.₂₅, eV": {"over_valence": -0.78, "under_conduction": 1.69}, "from the edges of amorphous HfO₂, eV": {"over_valence": 2.73, "under_conduction": 2.82}, "from the edges of amorphous SiO₂, eV": {"over_valence": 3.33, "under_conduction": 4.14}, "at the fixed atoms of charge +1": {"vertical_level_eV": 1.14, "relaxation_energy_eV": 1.91}, "eV in a cell of twice the area": -0.78}}], "U = E(q+1) + E(q−1) − 2E(q), in eV, by q": {"+1": {"HSE06": -0.69, "HISS": -0.62, "TASK": -0.89, "r²SCAN": -0.7}}, "charge_states": [{"charge": "+2", "formation_energy_eV": {"HSE06": 2.46, "HISS": 2.37, "r²SCAN": 2.83}, "in_HSE06": {"net_spin_moment_mu_B": 0, "atoms": [{"atom": "Ge290", "bonds_angstrom": {"O155": 1.919, "O110": 2.009, "O113": 2.198}, "bond_angles_degrees": [69.0, 74.8, 94.9], "iao_charge": 0.94}], "new_bonds_angstrom": {"O110–Ge290": 2.01, "O113–Ge290": 2.2, "O155–Ge290": 1.92}, "largest_move_of_a_host_atom_angstrom": {"within 5 Å": 0.23, "beyond": 0.09}, "localised_orbitals": [{"eV": 0.83, "spin": "both", "filling": 0.0, "share_on_the_near_atoms": 0.71, "largest_shares": {"Ge290": 0.32, "Si3": 0.08, "H114": 0.07, "O113": 0.05}}], "included_correction_for_periodic_images_eV": 0.07, "near_atoms_angstrom": {"H114": [0.97, 0.38, 1.53], "O155": [-1.23, -1.61, -0.59], "Ge290": [0.11, -2.17, 0.67], "O110": [-0.73, -1.23, 2.24], "Si4": [0.39, -0.06, 2.84], "Hf266": [-0.64, -1.18, -2.83], "O187": [-1.49, 0.67, -2.84], "O152": [1.42, 3.32, -0.05], "Si203": [-2.42, -2.73, -0.15], "O192": [1.73, -1.56, -2.88], "O113": [-1.74, -3.18, 1.3], "Si224": [-2.0, 2.2, -2.58], "O267": [-0.51, 2.87, -2.68], "O232": [-2.83, 2.49, -1.27], "O199": [3.48, 1.81, -1.04], "O145": [-0.02, -3.18, -2.57], "Ge10": [-0.92, 1.47, 4.03]}}, "change of HSE06's formation energy in a cell of twice the area, eV": 0.08, "higher_forms_without_the_electronic_search": {"r²SCAN": [{"eV_higher": 0.03, "net_spin_moment_mu_B": 0, "new_bonds_angstrom": {"O110–Ge290": 2.01, "O113–Ge290": 2.2, "O155–Ge290": 1.92}}, {"eV_higher": 0.24, "net_spin_moment_mu_B": 0, "new_bonds_angstrom": {"O112–Ge290": 2.09, "O113–Ge290": 2.23}}, {"eV_higher": 0.53, "net_spin_moment_mu_B": 0, "new_bonds_angstrom": {"O112–Ge290": 2.04, "O117–Ge290": 2.11, "O223–Ge290": 2.22}}, {"eV_higher": 1.04, "net_spin_moment_mu_B": 0, "new_bonds_angstrom": {"O155–Ge290": 1.73}, "broken_bonds_angstrom": {"O155–Si203": 3.65}}]}}, {"charge": "+1", "formation_energy_eV": {"HSE06": 2.37, "HISS": 2.33, "r²SCAN": 2.49}, "in_HSE06": {"net_spin_moment_mu_B": 1, "atoms": [{"atom": "Ge290", "bonds_angstrom": {"O155": 1.873}, "iao_charge": 0.54}], "new_bonds_angstrom": {"O155–Ge290": 1.87}, "largest_move_of_a_host_atom_angstrom": {"within 5 Å": 0.23, "beyond": 0.16}, "hirshfeld_spins": {"Ge290": 0.55, "Hf266": 0.22}, "hyperfine_couplings_MHz": [{"atom": "Hf266", "isotope": "Hf-177", "isotropic": 80.9, "principal_values": [68.6, 72.7, 101.4]}, {"atom": "Ge290", "isotope": "Ge-73", "isotropic": 7.3, "principal_values": [-56.5, 38.4, 40.0]}, {"atom": "O110", "isotope": "O-17", "isotropic": -35.9, "principal_values": [-47.7, -30.1, -29.8]}, {"atom": "O155", "isotope": "O-17", "isotropic": -22.3, "principal_values": [-33.7, -17.2, -15.9]}], "localised_orbitals": [{"eV": -1.17, "spin": "up", "filling": 1.0, "share_on_the_near_atoms": 0.46, "largest_shares": {"Ge290": 0.26, "Hf266": 0.07}}, {"eV": 0.91, "spin": "down", "filling": 0.0, "share_on_the_near_atoms": 0.87, "largest_shares": {"Ge290": 0.44, "Hf266": 0.18}}, {"eV": 1.08, "spin": "up", "filling": 0.0, "share_on_the_near_atoms": 0.78, "largest_shares": {"Ge290": 0.37, "H114": 0.11, "Si4": 0.07, "O155": 0.06}}, {"eV": 1.3, "spin": "down", "filling": 0.0, "share_on_the_near_atoms": 0.55, "largest_shares": {"Ge290": 0.26, "H114": 0.08, "Si4": 0.06}}], "included_correction_for_periodic_images_eV": 0.02, "near_atoms_angstrom": {"Ge290": [0.4, -1.39, 0.09], "H114": [0.82, 0.4, 1.51], "O155": [-1.33, -1.66, -0.58], "O110": [-0.86, -1.23, 2.24], "Si4": [0.25, -0.14, 2.82], "Hf266": [-0.6, -1.14, -2.76], "O187": [-1.53, 0.7, -2.86], "O152": [1.43, 3.3, -0.08], "Si203": [-2.43, -2.83, -0.07], "O192": [1.8, -1.6, -3.01], "Si224": [-2.01, 2.22, -2.59], "O267": [-0.51, 2.88, -2.7], "O232": [-2.85, 2.52, -1.28], "O145": [0.0, -3.16, -2.59], "O199": [3.51, 1.8, -1.04], "O113": [-2.03, -3.34, 1.41], "Ge10": [-0.96, 1.45, 4.03]}}, "change of HSE06's formation energy in a cell of twice the area, eV": 0.02, "higher_forms_without_the_electronic_search": {"r²SCAN": [{"eV_higher": 0.37, "net_spin_moment_mu_B": 1, "new_bonds_angstrom": {"O112–Ge290": 2.11}}]}}, {"charge": "0", "formation_energy_eV": {"HSE06": 1.59, "HISS": 1.68, "r²SCAN": 1.44}, "in_HSE06": {"net_spin_moment_mu_B": 0, "atoms": [{"atom": "Ge290", "bonds_angstrom": {"H114": 1.57, "O155": 2.067, "Si4": 2.501}, "bond_angles_degrees": [87.3, 94.9, 103.4], "iao_charge": 0.12}, {"atom": "Si4", "bonds_angstrom": {"O110": 1.629, "Ge10": 2.404, "Ge15": 2.417, "Ge290": 2.501}, "bond_angles_degrees": [89.2, 97.4, 101.4, 104.7, 117.7, 134.6], "iao_charge": 0.63, "iao_charge_in_the_clean_stack": 0.73}, {"atom": "H114", "bonds_angstrom": {"Ge290": 1.57}, "iao_charge": -0.1, "iao_charge_in_the_clean_stack": -0.11}], "new_bonds_angstrom": {"Si4–Ge290": 2.5, "H114–Ge290": 1.57, "O155–Ge290": 2.07}, "broken_bonds_angstrom": {"Si4–H114": 2.89}, "largest_move_of_a_host_atom_angstrom": {"within 5 Å": 2.57, "beyond": 0.16}, "included_correction_for_periodic_images_eV": 0.0, "near_atoms_angstrom": {"Ge290": [0.0, 0.0, 0.0], "H114": [-1.16, 1.02, 0.29], "O155": [-1.26, -1.55, -0.54], "Si4": [0.21, -0.27, 2.48], "Hf266": [-0.54, -1.08, -2.59], "O110": [-0.99, -1.37, 2.44], "O187": [-1.58, 0.73, -2.91], "Si203": [-2.32, -2.73, -0.05], "O152": [1.45, 3.3, -0.09], "O192": [1.84, -1.55, -2.9], "Si224": [-2.01, 2.26, -2.6], "O267": [-0.51, 2.9, -2.72], "O145": [0.02, -3.11, -2.59], "O232": [-2.87, 2.57, -1.31], "O199": [3.54, 1.83, -1.04], "Ge10": [-0.88, 1.35, 3.88], "O113": [-2.05, -3.41, 1.4], "Ge15": [1.81, -1.36, 3.93]}}, "change of HSE06's formation energy in a cell of twice the area, eV": 0.01, "higher_forms_without_the_electronic_search": {"r²SCAN": [{"eV_higher": 0.31, "net_spin_moment_mu_B": 0, "new_bonds_angstrom": {"Si4–Ge290": 2.52, "H114–Hf266": 2.16, "H114–Ge290": 1.7, "O155–Ge290": 2.06}, "broken_bonds_angstrom": {"Si4–H114": 3.57}}, {"eV_higher": 1.04, "net_spin_moment_mu_B": 0, "new_bonds_angstrom": {"O155–Ge290": 1.85, "Si203–Ge290": 2.46}, "broken_bonds_angstrom": {"O155–Si203": 3.36}}, {"eV_higher": 1.35, "net_spin_moment_mu_B": 0, "new_bonds_angstrom": {"Si3–Si4": 2.57, "O110–Si203": 1.69, "O110–Ge290": 1.98, "O155–Ge290": 1.79}, "broken_bonds_angstrom": {"Si4–O110": 2.9, "O155–Si203": 3.87}}, {"eV_higher": 1.49, "net_spin_moment_mu_B": 0, "new_bonds_angstrom": {"Si2–Ge290": 2.41, "O112–Ge290": 1.85, "O117–Ge290": 2.27}, "broken_bonds_angstrom": {"Si2–O112": 2.96}}]}}], "agreement_of_the_functionals": {"formation_energies_of_one_sign": "3 of 3"}, "run_times": ["r²SCAN relaxation in our DFT code (289 atoms): 197 s on 16 vCPUs (AMD EPYC).", "search of the defect's forms with the learned potential PET-MAD, 2 runs (290 atoms): 549 to 608 s each on 16 vCPUs (AMD EPYC).", "r²SCAN single point with a search for lower states in our DFT code (289 atoms): 242 s on 32 vCPUs (AMD EPYC).", "r²SCAN rough single points on the proposed forms in our DFT code, 7 runs (290 atoms): 260 to 470 s each on 16 vCPUs (AMD EPYC 9755, Intel Xeon, Intel Xeon 6975P-C, Intel Xeon Platinum 8488C).", "r²SCAN relaxation in our DFT code, 36 runs (289 to 290 atoms): 15 to 61 s each on one H100.", "relaxations with a learned potential, and not DFT, 6 runs (290 atoms): 10 to 18 s each on one shared H100.", "r²SCAN single point with a search for lower states in our DFT code, 3 runs (290 atoms): 20 to 36 s each on one H100.", "HSE06 relaxation in our DFT code (289 atoms): 642 s on 32 vCPUs (AMD EPYC).", "HSE06 single point with a search for lower states in our DFT code (289 atoms): 87 s on one H200.", "HSE06 relaxation in our DFT code, 8 runs (290 to 579 atoms): 27 to 182 s each on one H100.", "HSE06 single point with a search for lower states in our DFT code, 5 runs (290 atoms): 72 to 171 s each on one H100.", "HISS single point with a search for lower states in our DFT code, 4 runs (289 to 290 atoms): 93 to 105 s each on one H100.", "TASK single point with a search for lower states in our DFT code, 3 runs (290 atoms): 22 to 40 s each on one H100.", "TASK single point with a search for lower states in our DFT code (289 atoms): 222 s on 32 vCPUs (AMD EPYC)."]}